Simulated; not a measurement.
{"formula": "RbAg3TiSe4", "space_group": "P-43m", "property": "relaxed structure and formation energy", "method": {"name": "r²SCAN+rVV10", "program": "dft"}, "notes": ["A learned potential took the relaxation's first steps, and DFT finished it. No distortion of lower symmetry was looked for, except any that an order of spins or orbitals brings, so the crystal may be unstable against one.", "The hull is built from a list of measured and predicted phases of these elements, in the same method. Most of those were relaxed by a learned potential and then loosely by DFT, which in a few left the potential's cell as it was.", "In our tests the cohesive energies of 22 transition metals missed by 0.4 eV per atom on average, and a compound carries its elements' errors in proportion.", "The formation energy is relative to bcc Rb, fcc Ag, ω-Ti (lower in r²SCAN+rVV10 than its usual form) and trigonal Se.", "Our list of phases has no other structure of this formula, so none was compared.", "r²SCAN+rVV10 puts Cu's and Ag's filled d levels too high, so such a compound's gap is typically 0.6 to 1.1 eV too narrow, and can close."], "structure": {"cell": {"a": 6.421}, "sites": [["Rb", "1a", 0, 0, 0], ["Ag", "3c", 0, 0.5, 0.5], ["Ti", "1b", 0.5, 0.5, 0.5], ["Se", "4e", 0.2837, 0.2837, 0.2837]], "relaxed_in": "r²SCAN+rVV10", "before_relaxation": {"source": "a calculated one, made by putting other elements into a structure from the Materials Project or the Crystallography Open Database and relaxing it with the learned potential PET-OMat", "space_group": "P-43m", "cell": {"a": 6.517}, "sites": [["Rb", "1a", 0, 0, 0], ["Ag", "3c", 0, 0.5, 0.5], ["Ti", "1b", 0.5, 0.5, 0.5], ["Se", "4e", 0.2851, 0.2851, 0.2851]]}}, "values": {"formation_energy_eV_per_atom": -0.738, "energy_above_hull_meV_per_atom": 56, "cohesive_energy_eV_per_atom": 3.63, "band_gap_eV": 1.46, "gap_is_direct": false, "least_direct_gap_eV": 1.97, "density_g_per_cm3": 4.85, "volume_Å3_per_atom": 29.42, "magnetic_order": "none", "dimensions_of_bonding": 3, "is_polar": false, "nearest_neighbours_Å": {"Ti–Se": 2.41, "Ag–Se": 2.68, "Rb–Se": 3.16}, "neighbours": {"Rb": "4 Se at 3.16 Å [RbSe₄ tetrahedron]", "Ag": "4 Se at 2.68 Å and 2 Ti at 3.21 Å [AgSe₄ tetrahedron, angles 94 to 118°]", "Ti": "4 Se at 2.41 Å and 6 Ag at 3.21 Å [TiSe₄ tetrahedron]", "Se": "1 Ti at 2.41 Å, 3 Ag at 2.68 Å and 1 Rb at 3.16 Å"}, "lowest_mixture_of_other_formulas": [{"formula": "Rb2Ag2TiSe4", "space_group": "C222", "share_of_atoms": 0.5, "formation_energy_eV_per_atom": -1.069, "structure_is_by_analogy": true}, {"formula": "Ag2Se", "space_group": "P2_12_12_1", "share_of_atoms": 0.333, "formation_energy_eV_per_atom": -0.125, "structure_is_from": "the Materials Project"}, {"formula": "TiSe2", "space_group": "P-3m1", "share_of_atoms": 0.167, "formation_energy_eV_per_atom": -1.304, "structure_is_from": "the Materials Project"}], "energy_above_that_mixture_meV_per_atom": 56}, "notes_on_the_results": {"notes": ["Through its 4 Se, Ag shares edges with 2 Ti, and corners with 8 Ag (Ag–Se–Ag 116°). Through its 4 Se, Ti shares edges with 6 Ag. That count leaves out Rb.", "No moments survive from a start with parallel spins.", "The band gap is indirect, from R to Γ. The least direct gap lies at a point near k = (0.5, 0.5, 0.08). Here k is in the reciprocal axes of the conventional cell."], "on_the_method": {"known_error": "On compounds with a large volume per atom in our tests, it missed measured formation enthalpies by 0.06 eV per atom and volumes by 1.7% on average. Its competing phases and elements may have used any of our builds. Put on one zero, their energies agreed within 0.13 meV per atom in nine of ten, but about one magnetic run in fifty ended in another state."}}, "run_times": {"relaxation_and_ground_state": ["r²SCAN+rVV10 single point, 2 runs (9 atoms): 10 s (128 k-points) and 13 s (32 k-points, spin-polarised) on 4 vCPUs (Intel Xeon).", "r²SCAN+rVV10 relaxation (9 atoms, 32 k-points, 4 steps): 12 s on 4 vCPUs (Intel Xeon).", "r²SCAN+rVV10 single point with band energies, 2 runs (9 atoms, 32 k-points): 14 s (bands at 19 k-points) and 15 s (bands at 8 k-points) on 4 vCPUs (Intel Xeon).", "Together these used 4.3 vCPU-minutes."]}}